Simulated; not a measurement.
{"step": "AlH2(Cp)* → AlH2* + (Cp)*", "abbreviations": {"Cp": "cyclopentadienyl, C5H5"}, "face": "NiAl(110)", "about": "Part of a network of reactions for the thermal atomic layer deposition of NiAl on itself. The slab was cut from the crystal at rev-vdW-DF2's lattice (a = 2.881 Å), and is 6.2 Å thick, with its lowest 50% of atoms held and Al and Ni outermost. In rev-vdW-DF2 it had the lowest surface energy of 8 endings of 5 low-index faces that aren't polar, each in its smallest cell, at chemical potentials midway between those of the film's equilibria with its two neighbouring solids. In rev-vdW-DF2's tests of this slab with Cl, CO and an adatom, a finer k-mesh than the energies' moved an energy of adsorption by up to 0.02 eV (1.2%), a wider cell (where the site was the same) by 0.01 eV (1.1%), and more held layers by 0.04 eV (2.9%), where the percentages are of those energies' mean size.", "method": "Plane-wave PAW DFT in our DFT code. rev-vdW-DF2 made the structures and vibrations, from starts that learned potentials proposed, and r²SCAN+rVV10, optB88-vdW and RPBE are single points on those structures. optB88-vdW is close kin to rev-vdW-DF2, so their agreement shows little, and RPBE has no dispersion, so it binds large fragments too weakly. A star marks what is adsorbed. Each fragment is alone in its cell on a clean face, where a film that grows is crowded and rough. Energies are electronic, with no zero-point energy unless they say so. The slab is Al32Ni32, with its lowest 32 atoms held, in a cell of 0.94 nm² by 25 Å, with a dipole correction. Its k-mesh is 2×2 shifted for structures and 3×3 for energies, which are extrapolated from a Gaussian smearing of 0.2 eV. Each energy had a search for lower electronic states. rev-vdW-DF2's also tested for a magnet, and the other methods have spin only where it found one. Wavenumbers are with the slab held still, so by the reduced mass the stretch of a bond to one of its atoms is too low, by up to about half where that atom is much the lighter. Reactants and products are each at their lowest found, and apart, from runs that aren't among those timed here. Free molecules and solids were relaxed in rev-vdW-DF2 too, in cells and meshes of their own, and each method has one cutoff for them and the slab. Atoms count as bonded within 1.22 times the sum of their covalent radii plus 0.1 Å, and hollows of different stacking aren't told apart.", "search": "The learned potential PET-MAD began 32 scans, and refined the lowest, which it also tried at 24 other places. Another learned potential climbed from 32 copies of the lowest tops. DFT tried 2 of the lowest paths, and a lower one may exist. Moves between sites and conformers are taken to be faster than the step. One calculator jumped between all these structures, which is the likely cause of any warning on its trajectory's energy.", "known_errors": ["Against 15 barriers of small molecules on Ru, Rh, Ir and NiAl, derived from measurements (three are those of functionals that match molecular beams, one of them RPBE), the mean absolute error was 0.41 eV (46% of the mean size) in rev-vdW-DF2, 0.50 (55%) in r²SCAN+rVV10, 0.35 (39%) in optB88-vdW and 0.16 (18%) in RPBE. On average rev-vdW-DF2 put the 7 from the gas 0.56 eV (77%) too low, the 5 splittings on the surface 0.29 eV (31%) too low and the 3 recombinations 0.28 eV (22%) too high. In rev-vdW-DF2, 29 differences between them of over 0.2 eV (0.87 on average) were 58% off, and 86% had the right sign. So rev-vdW-DF2 missed our pass mark (0.2 eV and 25%, with differences under 50% off and 85% right in sign). RPBE met it. Trends between faces are barely tested. No measured case had a halogen, a precursor or a large ligand, or was on Mo or a silicide.", "In all 26 whole reactions that were checked against tabulated enthalpies (of metal halides, carbonyls and RuO₄), all four methods put the way from the gaseous precursor to the film too far uphill, by a mean 1.6 to 1.9 eV a molecule (47% to 57% of the mean size). Their spread doesn't show this error, and how it's shared among the steps is unknown.", "A random 162 steps were searched again on PET-MAD alone, about three times as hard and from another seed. In rev-vdW-DF2 its top was over 0.1 eV lower (about 14% of a typical barrier) in 24, and that much higher in 11. Only 10 of the lower ones were converged saddles that lead to the products, and those were at most 0.5 eV lower.", "As a test of the program alone, VASP made r²SCAN+rVV10 single points on the same structures for 1099 steps of smaller fragments without spin. Its barriers differed from our DFT code's by a mean 0.004 eV (0.6% of their mean size), and by at most 0.03."], "outcome": "In DFT a rough band between a minimum of the reactants and one of the products showed no saddle above both, so the top is the highest minimum on it.", "top_above_the_reactants_eV": {"rev-vdW-DF2": 0.6, "r²SCAN+rVV10": 0.66, "optB88-vdW": 0.61, "RPBE": 1.12, "range": "0.52 eV, 70% of their mean size (0.06 eV without RPBE)"}, "top_above_the_free_molecule_eV": {"rev-vdW-DF2": -1.47, "r²SCAN+rVV10": -1.86, "optB88-vdW": -1.33, "RPBE": -0.17, "range": "1.69 eV, 140% of their mean size (0.53 eV without RPBE)", "signs": "agree"}, "reaction_energy_eV": {"rev-vdW-DF2": 0.24, "r²SCAN+rVV10": 0.2, "optB88-vdW": 0.34, "RPBE": 0.86, "range": "0.66 eV, 161% of their mean size (0.14 eV without RPBE)", "signs": "agree"}, "rates": {"about": "By transition-state theory, at kT/h over the highest in free energy of the top and the two sides, with no tunnelling, diffusion or count of equivalent paths. Where two fragments meet, a constant is per site, and is to be multiplied by both coverages. The adsorbate's atoms vibrate harmonically on a rigid slab, with imaginary modes and those under 50 cm⁻¹ raised to that, which understates the entropy of what is loosely bound.", "°C": [200, 300, 400], "forward": {"rev-vdW-DF2_zero_point_change_to_the_top_eV": -0.04, "rev-vdW-DF2_prefactor_over_the_top_at_300_°C_per_s": "2.7e+12", "log10_rate_constant_per_s": {"rev-vdW-DF2": [6.4, 7.5, 8.3], "r²SCAN+rVV10": [5.7, 7.0, 7.8], "optB88-vdW": [6.2, 7.4, 8.2], "RPBE": [0.8, 2.9, 4.4], "range": [5.6, 4.6, 3.9], "range_without_RPBE": [0.7, 0.5, 0.5]}}, "backward": {"rev-vdW-DF2_zero_point_change_to_the_top_eV": 0.01, "rev-vdW-DF2_prefactor_over_the_top_at_300_°C_per_s": "4.8e+13", "log10_rate_constant_per_s": {"rev-vdW-DF2": [9.7, 10.5, 11.0], "r²SCAN+rVV10": [8.6, 9.5, 10.2], "optB88-vdW": [10.6, 11.2, 11.7], "RPBE": [10.7, 11.3, 11.8], "range": [2.1, 1.8, 1.6], "range_without_RPBE": [2.0, 1.7, 1.5]}}, "from_the_gas": {"about": "Of an ideal gas that is trapped at every collision, and then either leaves or takes this step, on 15 sites a nm².", "collisions_per_site_and_s_at_10_Pa": [8300.0, 7600.0, 7000.0], "log10_chance_per_collision": {"rev-vdW-DF2": [0.0, 0.0, 0.0], "r²SCAN+rVV10": [0.0, 0.0, 0.0], "optB88-vdW": [0.0, 0.0, 0.0], "RPBE": [-2.9, -3.1, -3.1], "range": [2.9, 3.1, 3.1], "range_without_RPBE": [0.0, 0.0, 0.0]}}}, "in_rev-vdW-DF2": {"apart": {"AlH2(Cp)*": "Al to 2 Al and 2 Ni; H to 1 Ni (×2)", "AlH2*": "Al to 2 Al and 2 Ni; H to 1 Ni", "(Cp)*": "C to 1 Ni (×2); C to 1 Al; C to 1 Al and 1 Ni (×2)"}, "along_the_path": {"before": {"eV_against_the_top_on_the_structures_mesh": -0.52, "parting_Al1–C4_Å": 2.04, "bonded": "Al to 2 Al and 2 Ni; H to 1 Al; H to 1 Ni"}, "top": {"eV_against_the_top_on_the_structures_mesh": 0.0, "parting_Al1–C4_Å": 3.17, "bonded": "Al to 2 Al and 2 Ni; C to 1 Al (×2); C to 1 Ni; H to 1 Ni"}, "after": {"eV_against_the_top_on_the_structures_mesh": 0.0, "parting_Al1–C4_Å": 3.17, "bonded": "Al to 2 Al and 2 Ni; C to 1 Al (×2); C to 1 Ni; H to 1 Ni"}}, "at_the_top": {"bonds_to_the_slab_Å": {"Al1–Ni(s)": [2.32, 2.4], "Al1–Al(s)": [2.82, 2.83], "C6–Al(s)": [2.42], "C8–Al(s)": [2.46], "C10–Ni(s)": [2.2], "H13–Ni(s)": [1.56]}, "own_bonds_Å": {"C2–C4": 1.4, "C4–C6": 1.42, "C6–C8": 1.43, "C2–C10": 1.43, "C8–C10": 1.46, "Al1–H12": 1.59, "Al1–H13": 1.87}, "bader_charge_e": 0.01, "bader_charges_e": {"Al1": 1.71, "C2": -0.07, "C4": -0.07, "C6": -0.23, "C8": -0.27, "C10": -0.14}, "work_function_eV": {"clean": 4.89, "with_it": 4.43}, "d_band_centre_of_the_bonded_atoms_when_clean_eV": -1.53, "largest_move_of_a_slab_atom_Å": 0.2, "wavenumbers_cm-1": "64 76 117 124 144 162 175 204 301 388 408 506 552 580 696 730 772 790 808 830 843 886 951 992 1038 1051 1089 1212 1298 1324 1389 1420 1593 1859 2829 3057 3107 3116 3129", "structure_Å": "Al1 0.00 0.00 1.80; C2 1.97 -2.92 2.82; H3 2.72 -2.20 3.16; C4 0.60 -2.86 3.05; H5 0.08 -2.07 3.60; C6 -0.03 -4.00 2.48; H7 -1.07 -4.29 2.60; C8 1.00 -4.82 1.92; H9 0.93 -5.93 1.86; C10 2.27 -4.13 2.11; H11 3.21 -4.66 2.25; H12 -0.06 0.28 3.37; H13 -1.33 -1.28 1.52; Al(s) 1.69 -1.34 -0.03; Al(s) -1.77 1.10 -0.10; Ni(s) -0.93 -1.30 0.01; Ni(s) 0.81 1.00 -0.13; Al(s) -0.14 -3.65 0.08; Ni(s) 2.46 -3.74 -0.05"}}, "notes": ["No barrier was sought between the gas and its adsorbed state."], "run_times": ["a search for a fragment's poses with the learned potential PET-MAD (77 atoms): 631 s on 16 vCPUs (AMD EPYC).", "a search for a step's saddles with the learned potential PET-MAD (77 atoms): 1,886 s on 16 vCPUs (AMD EPYC).", "rev-vdW-DF2 search for a saddle and its ends in our DFT code, with the learned potential PET-MAD choosing the steps (77 atoms): 1,076 s on 16 vCPUs (AMD EPYC).", "rev-vdW-DF2 relaxation of a slab in our DFT code (64 atoms): 23 s on 16 vCPUs (AMD EPYC).", "rev-vdW-DF2 single point on a slab in our DFT code, with a search for lower electronic states, 3 runs (64 to 77 atoms): 12 to 316 s each on 16 vCPUs (AMD EPYC).", "r²SCAN+rVV10 single point on a slab in our DFT code, with a search for lower electronic states, 2 runs (64 to 77 atoms): 68 to 135 s each on 16 vCPUs (AMD EPYC).", "optB88-vdW single point on a slab in our DFT code, with a search for lower electronic states, 2 runs (64 to 77 atoms): 25 to 49 s each on 16 vCPUs (AMD EPYC).", "RPBE single point on a slab in our DFT code, with a search for lower electronic states, 2 runs (64 to 77 atoms): 17 to 42 s each on 16 vCPUs (AMD EPYC).", "searches for saddles and their ends with a learned potential, and not DFT (77 atoms): 7 s on one shared H100.", "rev-vdW-DF2 force constants of an adsorbate by finite differences in our DFT code, 3 runs (77 atoms): 262 to 496 s each on 16 vCPUs (AMD EPYC)."]}